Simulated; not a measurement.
{"formula": "CsRb2YBr6", "space_group": "P2_1/c", "property": "electric field gradients and quadrupole couplings", "method": {"name": "r²SCAN+rVV10", "program": "dft", "known_error": "In our tests on 74 crystals, 83 quadrupole couplings of various elements lay typically 10% from the measured ones, and within 25% four times in five, though small ones can be far off."}, "notes": ["The gradients are for atoms at rest. Vzz is the tensor's principal value of largest size. A coupling is the size of eQVzz/h, for the isotope's tabulated quadrupole moment Q (Stone, IAEA, INDC(NDS)-0833, 2021). A site's number counts its element's sites in the structure's order.", "The remaining notes are on the crystal's structure and ground state.", "The gap of a halide in r²SCAN+rVV10 is typically 25 to 35% too narrow, by our tests."], "caution": "Some of these results are doubtful; see the notes after them.", "values": {"sites": {"Cs": {"Vzz_1e21_V_per_m2": 5.17, "asymmetry": 0.81, "isotope": "133Cs", "quadrupole_coupling_size_MHz": 0.429, "highest_NQR_line_MHz": 0.085}, "Rb": {"Vzz_1e21_V_per_m2": 2.72, "asymmetry": 0.53, "isotope": "87Rb", "quadrupole_coupling_size_MHz": 8.77, "highest_NQR_line_MHz": 4.58}, "Y": {"Vzz_1e21_V_per_m2": 1.34, "asymmetry": 0.73}, "Br1": {"Vzz_1e21_V_per_m2": 7.18, "asymmetry": 0.36, "Vzz_axis": "towards a neighbouring Y", "isotope": "79Br", "quadrupole_coupling_size_MHz": 53.6, "highest_NQR_line_MHz": 27.4}, "Br2": {"Vzz_1e21_V_per_m2": 9.85, "asymmetry": 0.41, "Vzz_axis": "towards a neighbouring Y", "isotope": "79Br", "quadrupole_coupling_size_MHz": 73.5, "highest_NQR_line_MHz": 37.8}, "Br3": {"Vzz_1e21_V_per_m2": 7.55, "asymmetry": 0.45, "Vzz_axis": "towards a neighbouring Y", "isotope": "79Br", "quadrupole_coupling_size_MHz": 56.4, "highest_NQR_line_MHz": 29.1}}}, "structure": {"cell": {"a": 7.93, "b": 8.847, "c": 13.163, "beta": 121.82}, "sites": [["Cs", "2a", 0, 0, 0], ["Rb", "4e", 0.2014, 0.0858, 0.7399], ["Y", "2d", 0.5, 0, 0.5], ["Br", "4e", 0.1615, 0.1601, 0.4502], ["Br", "4e", 0.2683, 0.7364, 0.4076], ["Br", "4e", 0.4313, 0.0788, 0.2762]], "relaxed_in": "r²SCAN+rVV10", "starting_structure": "a calculated one from the Alexandria database"}, "ground_state": {"method": "r²SCAN+rVV10", "program": "dft", "energy_above_hull_meV_per_atom": 38, "magnetic_order": "none"}, "notes_on_the_results": {"notes": ["By Löwdin's projections, Br1's p orbital along the axis of Vzz holds 1.78 electrons, and the two across it 1.88 each on average; Br2's p orbital along the axis of Vzz holds 1.78 electrons, and the two across it 1.89 each on average; Br3's p orbital along the axis of Vzz holds 1.79 electrons, and the two across it 1.88 each on average. These counts move charge from anions to cations, so they compare only between sites with like neighbours, and to about 0.03 electron. In our tests an imbalance of under 0.2 electron followed the gradient poorly.", "Where the asymmetry is near 1, Vzz's sign and axis say little."]}, "run_times": {"this_property": ["r²SCAN+rVV10 single point with electric field gradients (20 atoms, 60 k-points): 25 s on 16 vCPUs (Intel Xeon).", "r²SCAN+rVV10 single point (20 atoms, 60 k-points): 28 s on 16 vCPUs (AMD EPYC).", "Together these used 14 vCPU-minutes."]}}